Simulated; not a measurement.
{"formula": "Rb3KCl4", "space_group": "Pm-3m", "property": "refractive index and optical absorption", "method": {"name": "r²SCAN+rVV10 by independent particles, moved to HSE06's gap, without excitons, local fields, phonons or spin–orbit coupling", "program": "dft", "known_error": "In our tests on 54 crystals with direct gaps over 1.2 eV, it missed the refractive index measured below the gap by 3% on average, while Abbe numbers were about a quarter too high, and absorption near the edge was often only half the measured."}, "notes": ["The onsets rest on HSE06's gap, which is too narrow in such halides, and leave out excitons, which lower a real edge and so take back part of that error. In our tests on five, that gap lay from 1.5 eV under the measured edge of absorption to 0.3 above it.", "The remaining notes are on the crystal's structure and ground state.", "The gap of a halide in r²SCAN+rVV10 is typically 25 to 35% too narrow, by our tests."], "values": {"refractive_index_at_long_wavelengths": 1.54, "electronic_permittivity": 2.38, "refractive_index_at_589_nm": 1.56, "abbe_number": 51, "onset_of_direct_absorption_at_1_per_μm_eV": 6.38, "onset_above_band_gap_eV": 0.01, "onset_of_direct_absorption_at_10_per_μm_eV": 7.15, "direct_absorption_at_589_nm_per_μm": 0, "efficiency_of_an_ideal_solar_cell_0.5_μm_thick_by_direct_absorption_percent": 0.0}, "structure": {"cell": {"a": 6.481}, "sites": [["Rb", "3c", 0, 0.5, 0.5], ["K", "1a", 0, 0, 0], ["Cl", "1b", 0.5, 0.5, 0.5], ["Cl", "3d", 0.5, 0, 0]], "relaxed_in": "r²SCAN+rVV10", "starting_structure": "a calculated one from the Open Quantum Materials Database"}, "ground_state": {"method": "r²SCAN+rVV10", "program": "dft", "energy_above_hull_meV_per_atom": 11, "magnetic_order": "none"}, "notes_on_the_results": {"notes": ["Every transition is moved up by 0.81 eV, which makes the least direct gap 6.37 eV, as in HSE06. That is also its band gap.", "The transition across r²SCAN+rVV10's least direct gap, at Γ, is allowed: its Kane energy 2|p|²/m is 5.92 eV, as a mean over polarisations. That is summed over the 3 transitions within about 0.03 eV of the lowest.", "Up to 13 eV, the mean ε₂, smoothed by 0.1 eV, has peaks of 3.7 at 9.2 eV and 4.2 at 11.6 eV.", "The remaining notes are on the crystal's structure and ground state.", "The crystal's relaxation began in space group Pm with 8 atoms in the primitive cell, and ended within 0.03 Å of the higher symmetry of space group Pm-3m."]}, "run_times": {"this_property": ["HSE06 single point with band energies (8 atoms, 3×3×3 k-mesh, bands at 7 k-points): 15 s on 16 vCPUs (Intel Xeon).", "r²SCAN+rVV10 single point with independent-particle optics (8 atoms, 54 k-points, 84 bands, k·p interpolation between the k-points): 1.7 min on 4 vCPUs (Intel Xeon).", "r²SCAN+rVV10 single point with independent-particle optics (8 atoms, 54 k-points, 1 k-point for the optics, 29 empty bands): 54 s on 4 vCPUs (Intel Xeon).", "Together these used 14 vCPU-minutes."]}}